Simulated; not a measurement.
{"formula": "RbMoO3(IO3)", "space_group": "Pna2_1", "property": "point defect", "of": {"defect": "Cl on O's site", "site": ["O", "4a", 0.0717, 0.1556, 0.5623]}, "method": {"name": "r²SCAN supercell at one k-point, searched from several starting structures in PBEsol, corrected for its size, and set against HSE06's band edges", "program": "VASP 6.6.1, with our DFT code for the band edges and the permittivity, and pydefect 0.10.1 for the correction"}, "notes": ["Only the nearest neighbours are listed, so longer bonds may be left out. In such a compound of Mo, HSE06's gap may be too wide as well as too narrow, and the levels' depths err with it. The edges' error also passes into the formation energies of charged states, and of those with a shallow or localised carrier.", "The remaining notes are on the crystal's structure and ground state.", "The gap in r²SCAN is typically 20 to 30% too narrow, by our tests."], "caution": "Some of these results are doubtful; see the notes after them.", "values": {"host_band_gap_eV": 3.76, "stable_charges": [1], "further_charges_may_be_stable": true, "transition_levels": [], "formation_energy_with_fermi_level_at_valence_band_top_eV": {"+1": -0.23}, "formation_energy_with_fermi_level_in_mid_gap_eV": 1.65, "growth_for_these_energies": {"chemical_potentials_from_elements_at_0_K_eV": {"Cl": -1.2, "O": -0.02}, "in_equilibrium_with": ["Cl₂ gas at 1000 K and 1 bar", "I₂ gas at 1000 K and 1 bar", "solid Rb₂Mo₃O₁₀ from the Materials Project", "solid RbIO₃ from the Materials Project"]}}, "structure": {"cell": {"a": 7.744, "b": 10.315, "c": 7.38}, "sites": [["Rb", "4a", 0.0198, 0.1193, 0], ["Mo", "4a", 0.0073, 0.4697, 0.2326], ["I", "4a", 0.2219, 0.7407, 0.0678], ["O", "4a", 0.0611, 0.5183, 0.9744], ["O", "4a", 0.0717, 0.1556, 0.5623], ["O", "4a", 0.1319, 0.6516, 0.6687], ["O", "4a", 0.1359, 0.6596, 0.2705], ["O", "4a", 0.2016, 0.3916, 0.2653], ["O", "4a", 0.2193, 0.39, 0.684]], "relaxed_in": "r²SCAN", "starting_structure": "a measured one from the Crystallography Open Database"}, "ground_state": {"method": "r²SCAN", "program": "our DFT code", "energy_above_hull_meV_per_atom": 0, "magnetic_order": "none"}, "notes_on_the_results": {"notes": ["Charges from +1 to −1 were calculated, in a supercell of 72 atoms whose images lie 10.7 Å apart. There, at one mean-value k-point, away from Γ, VASP relaxed 13 defect structures with PBEsol, and then, with r²SCAN, the best at each charge that the defect held. A relaxation stops, often at its first step in the second functional, once it is predicted to gain under 4 meV more in the first or 8 meV in the second, and that gain is counted. One that runs out of steps may have up to 50 meV left. The size correction (after Kumagai and Oba) uses a static permittivity of 9 to 22 by axis. Of three sites it is on the one that is lowest at a charge of +1, by 0.14 and 0.93 eV in PBEsol. Its other charges were started only there, and on another site its levels may differ. Of the six sites that O has, only three were calculated.", "Aligned by the mean electrostatic potential, HSE06's valence-band top lies 0.61 eV below r²SCAN's, and its conduction-band bottom 0.32 eV above r²SCAN's, whose gap is 2.83 eV with the supercell's settings. These values leave out spin–orbit coupling, which hardly changes the ground state's gap. Unless it is said below, a deep level stays put while those edges move, so its depth changes by that edge's shift.", "At a charge of +1, it has 2 I at 2.62 to 2.82 Å, 3 Rb at 3.10 to 3.67 Å and 3 O at 3.13 to 3.19 Å, where O had 2 I at 1.82 to 2.51 Å, 3 O at 2.74 to 3.24 Å and 2 Rb at 2.96 to 3.28 Å, and lies 0.5 Å off the site. At a charge of −1, it has 2 I at 2.81 to 3.08 Å, 2 Rb at 2.97 to 3.06 Å and 5 O at 3.14 to 3.40 Å, where O had 2 I at 1.82 to 2.51 Å, 2 O at 2.91 to 3.24 Å and 1 Rb at 2.96 Å, and lies 1.6 Å off the site, and one Rb atom has moved 0.8 Å away from the defect's site.", "By these energies the crystal can't form from I₂ and O₂ at 1000 K and 1 bar (−1.06 eV for I and −1.10 eV for O), so the growth that needs the least of those gases is taken, whether or not it is the best.", "The following capture's numbers are only for information, and aren't settled, since the energy of one of its two charges isn't. At a charge of 0 the defect can capture a hole from the valence-band top, which frees 2.99 eV. The atoms then move, by 2.8 amu^½ Å in mass-weighted distance, and give 0.73 eV to phonons, so the emission peaks at 2.26 eV. Of that relaxation, 0.31 eV is the correction for the cell's size, mostly for the ions' polarisation beyond it. The motion and its forces are only those within the cell. By the forces that set off that motion, the phonons' mean energy is 78 meV, and so the Huang–Rhys factor is 9.4. That makes the band 0.56 eV wide at half its height in the cold, and 0.59 eV at 300 K. The two states' parabolas cross 1.7 eV up, which is the classical barrier to capture without light. Any error in HSE06's gap passes into these energies. This capture is at the level (+1/0), 2.99 eV above the valence-band top and 0.77 eV below the conduction-band bottom. That isn't among the levels above, since the state at a charge of 0 misses being stable by 0.16 eV where it comes nearest. In that state the electron traps itself. 55% of its orbital is on one Mo, with 16% in all on two more Mo and 7% on one O nearby. The first Mo's 6 bonds to O, of 1.71 to 2.43 Å, change by between −0.01 and +0.13 Å.", "At a charge of −1, but for the move of the conduction-band bottom to HSE06's, electrons are bound hardly more deeply than in the perfect crystal, if at all, and may lie on the host. So that charge isn't counted. Whether a charge more negative than +1 is stable isn't known, since that turns on an energy that this method can't give.", "These numbers aren't settled, and are only for information. With the Fermi level at the valence-band top, the formation energy came out at 2.76 eV at a charge of 0 and 5.42 eV at −1. Counted from the valence-band top, the runs put the level (+1/−1) at 2.82 eV.", "With the Fermi level less than 0.23 eV above the valence-band top its energy is below zero, so it would form until it had pushed the Fermi level back. The supercell's shape and volume were held, and the strain around this Cl reaches its images, so the formation energies may be too high or too low."], "on_the_method": {"known_error": "Twenty donors' levels were 0.15 eV from measured ones on average, but the seven deeper than 0.1 eV were 0.4 off and the worst 1.4; formation energies were 0.5 eV off for Schottky and Frenkel pairs, nearly all in halides, and a like calculation of neutral oxygen vacancies was 0.8 eV off."}}, "run_times": {"this_property": ["Our DFT code, r²SCAN single point (36 atoms, 3×3×3 k-mesh): 49 s on 4 vCPUs (Intel Xeon).", "Our DFT code, HSE06 single point with band energies (36 atoms, 3×3×3 k-mesh, bands at 2 k-points): 3.5 min on 32 vCPUs (Intel Xeon).", "Our DFT code, r²SCAN single point with band energies (36 atoms, 32 k-points, bands at 4 k-points): 21 s on 16 vCPUs (Intel Xeon).", "Our DFT code, r²SCAN DFPT Γ-point phonons, permittivity and Born charges with their ground state (36 atoms, 36 k-points, further k-points of its own for the field's response): 7.3 min on 16 vCPUs (Intel Xeon).", "pydefect, finite-size charge corrections, 19 runs: 2 s each on 4 vCPUs (Intel Xeon), summing to 38 s.", "Its runs, timed or not, include those on the perfect crystal, and any on an element, but not those behind its hull of competing phases."]}}